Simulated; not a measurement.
{"material": "amorphous SiO₂/largely crystalline HfO₂ with an oxide layer of 75% Al and 25% Po", "family": "dipole layers between amorphous silica and largely crystalline hafnia", "design": {"dopant": "Po", "codopant": "Al", "share": 75}, "added_cations_1e14_per_cm2": {"Al": 5.44, "Po": 1.81}, "method": "Learned potentials made this structure. NEP89 quenched the two films, and PET-MAD relaxed them, and then, with every mass set to 25 u, melted the middle of the stack at 5000 K, held it at 3200 K for 4.5 ps, cooled it to 1400 K in 9 ps and then to 100 K, and relaxed it. r²SCAN at 500 eV (PAW, Γ point, dipole correction) then relaxed it for up to 12 steps, towards 0.12 eV/Å. Atoms tagged 0 stayed where the potentials put them, and those tagged 2 moved as one body. The undoped stacks' and crystalline oxides' values were calculated beforehand in the DFT code, with the same PAW files. A threshold shift is the vacuum step of a blank, which is the same stack with a layer of HfO₂, less this stack's.", "check_against_measurements": "This method missed its check: for six elements, differences between mean shifts were 0.32 V off, where 0.25 was allowed and predicting no change gives 0.44. That supports a large change's direction, and not its size. The other quantities are unchecked. Measured with Al alone, in other stacks: +40 mV for each 10¹⁴/cm² (Suarez-Segovia et al., IEEE Electron Device Letters), and +0.12 V for 0.56 nm of its oxide (Zheng et al., IEEE Transactions on Electron Devices, 2022). No measured shift was compared for Po.", "limits": "There is no silicon channel, gate metal or fixed charge, and the layer was put at the interface by hand. The potentials have no explicit long-range electrostatics. PET-MAD's energies favour large dipoles more than r²SCAN's do, so it probably exaggerates differences between layers. The slab's free faces can set its gap. The melt's height is fixed by an assumed volume for each oxide, which the added thickness mostly repeats.", "note": "This is one small glass. Its step scatters from glass to glass by 0.6 to 1.2 V, depending on the layer, so only the mean of many is a prediction. A state's shares are as the DFT code divides it among the atoms, and another division would give other shares.", "zero_of_the_shifts": "The blank only adds HfO₂ to HfO₂, which should shift nothing, yet its vacuum step lies 0.26 ± 0.05 V from that of the stack with no layer, for an unknown cause. So the zero of these shifts is unsure by about that much, and those from the blank were mostly more negative than the measured ones.", "threshold_shift_of_all_cells_V": {"mean": -0.368, "standard_error": 0.079, "cells": 126, "mean_from_the_stack_with_no_layer": -0.106}, "r2SCAN": {"vacuum_step_hafnia_less_silica_eV": -2.225, "slab_gap_eV": 2.784, "highest_filled_state_shares": {"O": 0.95, "Si": 0.02, "Hf": 0.0, "Po": 0.0, "Al": 0.02}, "lowest_empty_state_shares": {"O": 0.47, "Si": 0.01, "Hf": 0.06, "Po": 0.44, "Al": 0.01}, "threshold_shift_V": 0.301, "largest_force_left_eV_per_angstrom": 1.558, "dopants": {"Al": {"effective_coordination_number": 4.26, "oxygen_bond_angstrom": 1.794, "share_of_its_oxygens_on_Si": 0.38, "share_of_its_oxygens_on_Hf": 0.52}, "Po": {"effective_coordination_number": 3.44, "oxygen_bond_angstrom": 2.073, "share_of_its_oxygens_on_Si": 0.29, "share_of_its_oxygens_on_Hf": 0.57}}, "Si_O_Si_bridges": 40, "oxygens_on_one_Si": 16, "O_O_bonds": 0}, "structure_from_the_learned_potentials": {"cell_angstrom": [10.5, 10.5, 29.0], "elements": "O O O O O Si O Si O O O O Si O Si O Si O Si O O O O Si O Si Si Si O Si O O O Si O Si Si O Si Si O O Si O O Si O Si O O O O O O O Si Si O O O O Si O O O O O O Si O O Si O O O O Hf O Hf Hf Hf Hf O O O O O O O Hf O O O O O O Hf O Hf Hf O O O O O O Hf O O O O Hf O Hf O O O Hf O Hf O O O O Hf O O O O O Hf Hf Hf O O Hf Hf O O Hf O Hf Hf Hf O Po Al Al O O Po O Al O O O O O Al Al O O Al O O", "tags": "111010001010100110011111111010010001111111010010001100111010000001000010112111222221212221211121221211112122112121212222221122122212111112112112111111111111111111111", "positions_angstrom": [[3.629, 2.0, 10.009], [2.298, 7.594, 9.861], [4.252, 8.281, 17.923], [7.817, 4.798, 8.121], [0.521, 6.668, 11.636], [1.522, 1.25, 6.37], [5.402, 3.393, 7.864], [4.64, 0.647, 6.501], [5.858, 5.377, 12.027], [2.52, 8.545, 5.55], [4.339, 4.892, 9.873], [1.077, 5.396, 6.851], [4.372, 0.624, 9.555], [9.558, 6.74, 8.082], [8.636, 4.002, 6.964], [9.402, 0.826, 9.276], [4.721, 5.998, 11.023], [3.071, 0.876, 6.256], [10.462, 2.067, 8.723], [5.58, 0.323, 10.55], [8.403, 2.367, 18.866], [7.686, 9.294, 10.431], [2.351, 2.95, 12.086], [9.973, 5.417, 11.628], [9.966, 9.834, 11.48], [2.047, 7.238, 11.402], [7.105, 5.924, 12.933], [1.106, 8.886, 6.267], [6.553, 0.734, 13.38], [4.436, 5.568, 5.869], [0.708, 10.421, 5.807], [0.542, 2.687, 10.106], [4.964, 9.688, 5.867], [10.241, 6.297, 6.662], [1.336, 2.779, 5.764], [3.945, 1.511, 16.531], [6.945, 7.888, 10.849], [9.665, 5.753, 15.815], [3.655, 2.1, 11.659], [9.388, 1.765, 17.671], [5.364, 7.474, 10.564], [9.563, 5.052, 10.11], [2.011, 4.146, 6.397], [3.304, 6.287, 11.814], [1.316, 8.785, 7.894], [4.153, 4.334, 8.348], [3.455, 0.627, 12.313], [5.995, 3.208, 6.34], [0.04, 7.7, 5.884], [4.352, 5.691, 7.49], [8.92, 10.488, 14.191], [3.799, 4.442, 15.211], [7.597, 3.036, 6.234], [9.241, 5.176, 5.995], [3.135, 10.062, 9.595], [0.773, 2.787, 11.729], [8.78, 0.037, 10.574], [9.753, 3.099, 7.706], [7.694, 6.784, 9.928], [5.626, 4.54, 5.475], [3.855, 8.33, 7.789], [4.02, 8.399, 6.159], [4.667, 7.1, 5.423], [5.421, 1.825, 5.735], [1.115, 1.322, 7.915], [8.064, 1.243, 11.484], [2.792, 3.655, 7.75], [5.012, 0.698, 8.085], [2.661, 8.774, 8.811], [3.067, 4.83, 5.355], [5.118, 2.638, 12.035], [8.626, 5.834, 9.05], [2.399, 8.327, 19.609], [0.586, 3.096, 19.099], [2.268, 2.07, 23.644], [7.816, 6.806, 18.416], [4.495, 8.382, 15.944], [5.698, 6.923, 15.806], [7.518, 8.468, 23.217], [2.266, 5.882, 22.122], [0.517, 8.469, 23.22], [0.518, 3.217, 23.219], [7.518, 6.995, 21.829], [1.278, 10.165, 14.152], [0.517, 9.719, 21.635], [5.521, 8.358, 20.206], [0.518, 1.746, 21.829], [5.768, 7.323, 23.643], [0.518, 4.469, 21.636], [5.448, 5.078, 16.15], [9.265, 9.762, 23.59], [4.037, 1.136, 15.002], [1.959, 8.552, 12.341], [7.139, 7.552, 12.472], [9.266, 2.07, 23.643], [2.798, 7.358, 16.063], [4.018, 8.468, 23.22], [7.516, 1.745, 21.829], [4.139, 9.565, 19.512], [5.767, 5.881, 22.121], [7.217, 4.426, 17.087], [9.36, 8.763, 19.835], [1.6, 5.169, 17.322], [6.968, 5.239, 14.427], [2.267, 7.321, 23.645], [2.148, 0.329, 19.98], [5.766, 0.632, 22.119], [9.267, 7.321, 23.644], [5.457, 0.66, 19.966], [2.207, 5.522, 19.866], [4.015, 4.467, 21.638], [1.904, 1.785, 18.601], [7.517, 9.718, 21.633], [6.564, 1.435, 18.471], [4.015, 9.718, 21.636], [3.484, 0.382, 17.63], [2.265, 9.763, 23.593], [2.266, 0.632, 22.12], [0.518, 6.996, 21.83], [9.267, 0.633, 22.118], [5.767, 2.072, 23.644], [5.766, 4.513, 23.595], [0.621, 7.793, 17.953], [9.443, 5.322, 19.877], [7.517, 3.217, 23.22], [4.017, 1.745, 21.83], [0.27, 4.22, 12.293], [4.017, 6.994, 21.833], [7.515, 4.468, 21.636], [2.264, 4.512, 23.596], [8.562, 4.123, 15.553], [9.268, 5.882, 22.12], [9.38, 7.169, 17.168], [0.028, 0.635, 18.211], [10.477, 1.705, 12.577], [4.319, 4.394, 19.559], [2.609, 6.935, 18.014], [9.267, 4.511, 23.593], [3.355, 2.762, 19.358], [7.358, 8.472, 19.623], [5.768, 9.763, 23.592], [7.529, 4.73, 19.271], [0.641, 9.337, 19.42], [4.017, 3.217, 23.22], [4.285, 5.411, 17.805], [1.856, 4.184, 15.646], [0.604, 4.635, 19.826], [8.821, 1.494, 13.175], [5.33, 2.182, 17.024], [2.534, 2.464, 16.669], [10.295, 9.08, 13.38], [8.653, 5.589, 12.532], [6.249, 1.322, 11.794], [9.9, 2.947, 16.655], [5.94, 5.685, 20.044], [8.853, 8.665, 16.13], [8.193, 1.021, 16.793], [8.45, 2.884, 14.102], [5.293, 0.126, 14.316], [7.926, 10.098, 15.75], [4.17, 9.222, 14.077], [6.05, 3.298, 19.363], [2.769, 9.86, 13.222], [7.044, 9.918, 18.408], [6.167, 9.83, 15.656]]}, "structure_after_r2SCAN": {"cell_angstrom": [10.5, 10.5, 29.0], "elements": "O O O O O Si O Si O O O O Si O Si O Si O Si O O O O Si O Si Si Si O Si O O O Si O Si Si O Si Si O O Si O O Si O Si O O O O O O O Si Si O O O O Si O O O O O O Si O O Si O O O O Hf O Hf Hf Hf Hf O O O O O O O Hf O O O O O O Hf O Hf Hf O O O O O O Hf O O O O Hf O Hf O O O Hf O Hf O O O O Hf O O O O O Hf Hf Hf O O Hf Hf O O Hf O Hf Hf Hf O Po Al Al O O Po O Al O O O O O Al Al O O Al O O", "tags": "111010001010100110011111111010010001111111010010001100111010000001000010112111222221212221211121221211112122112121212222221122122212111112112112111111111111111111111", "positions_angstrom": [[3.601, 2.116, 9.866], [2.346, 7.624, 9.89], [4.194, 9.141, 17.432], [7.817, 4.798, 8.121], [0.654, 6.675, 11.679], [1.522, 1.25, 6.37], [5.402, 3.393, 7.864], [4.64, 0.647, 6.501], [5.968, 5.484, 11.89], [2.52, 8.545, 5.55], [4.343, 4.925, 9.86], [1.077, 5.396, 6.851], [4.3, 0.679, 9.522], [9.558, 6.74, 8.082], [8.636, 4.002, 6.964], [9.443, 0.813, 9.227], [4.753, 6.067, 10.946], [3.071, 0.876, 6.256], [10.462, 2.067, 8.723], [5.442, 0.383, 10.606], [8.713, 2.999, 18.566], [7.6, 9.41, 10.221], [2.264, 3.232, 11.928], [10.031, 5.522, 11.633], [9.738, 9.835, 11.539], [2.143, 7.317, 11.449], [7.148, 6.159, 12.77], [1.106, 8.886, 6.267], [6.675, 1.206, 13.258], [4.436, 5.568, 5.869], [0.708, 10.421, 5.807], [0.474, 2.766, 10.088], [4.964, 9.688, 5.867], [10.241, 6.297, 6.662], [1.336, 2.779, 5.764], [4.18, 2.478, 16.191], [6.91, 8.004, 10.671], [10.04, 6.324, 15.451], [3.515, 2.295, 11.515], [9.672, 2.434, 17.318], [5.34, 7.544, 10.429], [9.561, 5.118, 10.15], [2.011, 4.146, 6.397], [3.406, 6.35, 11.83], [1.316, 8.785, 7.894], [4.153, 4.334, 8.348], [3.112, 0.858, 12.108], [5.995, 3.208, 6.34], [0.04, 7.7, 5.884], [4.352, 5.691, 7.49], [8.855, 10.81, 14.238], [4.166, 5.092, 14.964], [7.597, 3.036, 6.234], [9.241, 5.176, 5.995], [3.069, 10.121, 9.536], [0.677, 2.869, 11.718], [8.717, 0.112, 10.507], [9.753, 3.099, 7.706], [7.686, 6.832, 9.874], [5.626, 4.54, 5.475], [3.855, 8.33, 7.789], [4.02, 8.399, 6.159], [4.667, 7.1, 5.423], [5.421, 1.825, 5.735], [1.115, 1.322, 7.915], [7.992, 1.388, 11.278], [2.792, 3.655, 7.75], [5.012, 0.698, 8.085], [2.661, 8.774, 8.811], [3.067, 4.83, 5.355], [5.002, 2.769, 11.911], [8.626, 5.834, 9.05], [2.724, 9.047, 19.438], [0.801, 3.709, 18.913], [2.672, 2.86, 23.259], [8.144, 7.479, 18.163], [4.655, 8.66, 15.57], [6.088, 7.408, 15.704], [7.922, 9.258, 22.832], [2.67, 6.671, 21.737], [0.921, 9.259, 22.834], [0.922, 4.007, 22.834], [7.922, 7.784, 21.444], [1.262, 10.344, 14.145], [0.921, 10.509, 21.25], [5.812, 9.104, 19.615], [0.922, 2.536, 21.444], [6.172, 8.113, 23.258], [0.922, 5.259, 21.251], [5.801, 5.498, 15.975], [9.669, 10.552, 23.205], [4.286, 1.854, 14.752], [2.107, 8.604, 12.389], [7.106, 7.758, 12.319], [9.67, 2.86, 23.258], [3.035, 7.361, 15.767], [4.422, 9.257, 22.835], [7.92, 2.535, 21.444], [4.407, 10.38, 19.091], [6.171, 6.671, 21.736], [7.723, 5.034, 16.844], [9.71, 9.486, 19.543], [1.544, 5.888, 17.48], [7.031, 5.55, 14.282], [2.671, 8.111, 23.26], [2.516, 1.062, 19.58], [6.17, 1.422, 21.734], [9.671, 8.111, 23.259], [5.94, 1.347, 19.523], [2.624, 6.304, 19.607], [4.419, 5.257, 21.253], [2.16, 2.55, 18.228], [7.921, 10.508, 21.248], [6.873, 2.248, 18.036], [4.419, 10.507, 21.251], [3.938, 1.397, 17.393], [2.669, 10.552, 23.208], [2.67, 1.422, 21.735], [0.922, 7.786, 21.445], [9.671, 1.423, 21.733], [6.171, 2.862, 23.259], [6.17, 5.303, 23.21], [1.005, 8.545, 17.651], [9.891, 6.115, 19.374], [7.921, 4.007, 22.834], [4.421, 2.535, 21.445], [0.109, 4.254, 12.394], [4.421, 7.784, 21.448], [7.919, 5.258, 21.251], [2.668, 5.302, 23.211], [8.88, 4.645, 15.13], [9.671, 6.672, 21.735], [9.841, 7.566, 17.011], [0.322, 1.314, 17.84], [10.363, 1.734, 12.487], [4.7, 5.06, 19.256], [2.854, 7.583, 17.926], [9.671, 5.301, 23.208], [3.514, 3.568, 19.134], [7.722, 9.169, 19.264], [6.172, 10.553, 23.207], [7.931, 5.446, 18.951], [0.978, 10.062, 19.086], [4.421, 4.007, 22.835], [4.506, 6.077, 17.562], [2.216, 5.361, 15.534], [1.033, 5.367, 19.323], [8.631, 1.724, 13.1], [5.566, 3.266, 16.611], [2.755, 3.388, 16.355], [10.137, 9.417, 13.537], [8.734, 5.869, 12.542], [6.212, 1.541, 11.61], [10.234, 3.592, 16.315], [6.312, 6.398, 19.686], [9.109, 9.102, 16.131], [8.4, 1.749, 16.477], [8.487, 3.231, 13.94], [5.412, 0.64, 14.257], [7.986, 10.501, 16.044], [4.233, 9.79, 13.939], [6.403, 3.994, 19.004], [2.688, 10.079, 13.103], [7.481, 10.49, 17.83], [6.253, 10.255, 15.526]]}, "run_times": ["melt and quench of 2 cells with the learned potential PET-MAD, 64 runs (165 atoms): 3,810 to 7,407 s each on 4 vCPUs (AMD EPYC).", "r²SCAN relaxation, 127 runs (165 atoms): 298 to 1,766 s each on 16 vCPUs (AMD EPYC, Intel Xeon).", "HSE06 single point, 4 runs (165 atoms): 636 to 881 s each on 16 vCPUs (AMD EPYC, Intel Xeon)."]}